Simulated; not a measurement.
{"formula": "W3MoTe6Se2", "space_group": "P3m1", "property": "Seebeck coefficient against doping and temperature", "of": {"carriers": "electrons"}, "method": {"name": "Boltzmann equation at a constant relaxation time, on r²SCAN's bands with spin–orbit coupling and without rVV10", "program": "The DFT code and BoltzTraP2 26.3.1", "known_error": "In our tests on 18 doped crystals with gaps under 1 eV in r²SCAN, it missed 76 measured coefficients by 24 μV/K in the median, and nine in ten by under 100. Our checks add no k-points between the lines that a note describes, so a value can occasionally be off by several times what they show, above all where many bands cross near an edge, as in a supercell."}, "notes": ["The undoped values hang on the gap, and the coefficient above all on the assumption that electrons and holes have the same relaxation time.", "Each mass is that of one parabolic band with as many electrons and the same conductivity or Seebeck coefficient. Those are of the electrons alone, and count the undoped crystal's own among them.", "While one sign of carrier conducts, the coefficient depends on how the relaxation time changes with energy, and not on its length. The second set of values has scattering in proportion to the density of states, which in doped crystals missed measurements by more, nearly always falling short, and sometimes had the wrong sign.", "Doping only moves the Fermi level in the static crystal's bands, which is crude at 10²¹ per cm³. Phonon drag and polarons are left out, and whether the crystal can be so doped or so heated isn't calculated.", "The remaining notes are on the crystal's structure and ground state.", "The ground state's two gaps alone don't show whether spin–orbit coupling has inverted the bands.", "With spin–orbit coupling a gap in r²SCAN+rVV10 is usually too narrow, unless the bands are inverted, so it needn't be nearer the real one than the gap without."], "caution": "Some of these results are doubtful; see the notes after them.", "values": {"net_doping_per_cm3": [1e+18, 1e+19, 1e+20, 1e+21], "seebeck_coefficient_microvolt_per_K": {"300 K": [-173, -235, -64, null], "600 K": [-54, -124, -109, null], "900 K": [-53, -75, -126, null]}, "seebeck_coefficient_with_scattering_by_density_of_states_microvolt_per_K": {"300 K": [-213, -223, -53, null], "600 K": [-103, -149, -92, null], "900 K": [-103, -114, -106, null]}, "seebeck_coefficient_by_axis_microvolt_per_K": {"a": {"300 K": [-173, -235, -64, null], "600 K": [-54, -124, -109, null], "900 K": [-53, -75, -126, null]}, "c": {"300 K": [null, null, null, null], "600 K": [null, null, null, null], "900 K": [null, null, null, null]}}, "conductivity_over_relaxation_time_1e18_per_ohm_m_s": {"300 K": [0.13, 0.58, 5.3, null], "600 K": [0.98, 1.1, 5.0, null], "900 K": [2.3, 2.4, 5.0, null]}, "conductivity_over_relaxation_time_by_axis_1e18_per_ohm_m_s": {"a": {"300 K": [0.19, 0.86, 7.9, null], "600 K": [1.5, 1.7, 7.5, null], "900 K": [3.4, 3.6, 7.4, null]}, "c": {"300 K": [null, null, null, null], "600 K": [null, null, null, null], "900 K": [null, null, null, null]}}, "undoped_seebeck_coefficient_microvolt_per_K": {"300 K": -40, "600 K": -44, "900 K": -50}, "undoped_seebeck_coefficient_with_scattering_by_density_of_states_microvolt_per_K": {"300 K": -105, "600 K": -96, "900 K": -102}, "undoped_seebeck_coefficient_by_axis_microvolt_per_K": {"a": {"300 K": -40, "600 K": -45, "900 K": -50}, "c": {"300 K": 351, "600 K": null, "900 K": null}}, "undoped_conductivity_over_relaxation_time_1e18_per_ohm_m_s": {"300 K": 0.11, "600 K": 0.97, "900 K": 2.3}, "undoped_conductivity_over_relaxation_time_by_axis_1e18_per_ohm_m_s": {"a": {"300 K": 0.17, "600 K": 1.5, "900 K": 3.4}, "c": {"300 K": 4.7e-05, "600 K": null, "900 K": null}}, "undoped_carriers_of_each_sign_per_cm3": {"300 K": 1.1e+18, "600 K": 1.1e+19, "900 K": 3e+19}, "fermi_level_above_the_conduction_band_bottom_eV": {"300 K": [-0.06, -0.01, 0.11, null], "600 K": [-0.06, -0.04, 0.1, null], "900 K": [-0.05, -0.04, 0.08, null]}, "conductivity_mass_in_electron_masses": {"300 K": [0.5, 0.5, 0.53, null], "600 K": [0.53, 0.53, 0.57, null], "900 K": [0.58, 0.58, 0.62, null]}, "seebeck_mass_in_electron_masses": {"300 K": [0.66, 0.64, 0.47, null], "600 K": [0.52, 0.52, 0.45, null], "900 K": [0.46, 0.46, 0.43, null]}, "highest_power_factor_over_relaxation_time_1e10_W_per_m_K2_s": {"300 K": 3.9, "600 K": 6.4, "900 K": 8.8}, "doping_at_that_power_factor_per_cm3": {"300 K": 3e+19, "600 K": 7e+19, "900 K": 9e+20}, "seebeck_coefficient_at_that_power_factor_microvolt_per_K": {"300 K": -162, "600 K": -136, "900 K": -62}, "with_a_coefficient_of_at_least_100_microvolt_per_K": {"highest_power_factor_over_relaxation_time_1e10_W_per_m_K2_s": {"900 K": 8.3}, "doping_at_that_power_factor_per_cm3": {"900 K": 1e+20}, "seebeck_coefficient_at_that_power_factor_microvolt_per_K": {"900 K": -115}}, "gap_of_these_bands_eV": 0.15}, "structure": {"cell": {"a": 3.474, "c": 27.931}, "sites": [["W", "1a", 0, 0, 0], ["W", "1a", 0, 0, 0.4999], ["W", "1b", "1/3", "2/3", 0.7432], ["Mo", "1b", "1/3", "2/3", 0.2566], ["Te", "1a", 0, 0, 0.1914], ["Te", "1a", 0, 0, 0.3217], ["Te", "1a", 0, 0, 0.6779], ["Te", "1a", 0, 0, 0.8086], ["Te", "1b", "1/3", "2/3", 0.0654], ["Te", "1b", "1/3", "2/3", 0.9346], ["Se", "1b", "1/3", "2/3", 0.4423], ["Se", "1b", "1/3", "2/3", 0.5575]], "relaxed_in": "r²SCAN+rVV10", "starting_structure": "a calculated one from the Alexandria database"}, "ground_state": {"method": "r²SCAN+rVV10", "program": "dft", "energy_above_hull_meV_per_atom": 42, "magnetic_order": "none"}, "notes_on_the_results": {"notes": ["The undoped crystal's own electrons and holes change the coefficient by 10 μV/K or more up to 10¹⁸ per cm³ at 300 K, up to 10¹⁹ at 600 K and up to 10²⁰ at 900 K, and the second set's often at heavier doping and lower temperature too. Those values hang on the gap, and on giving electrons and holes the same relaxation time. r²SCAN usually makes a gap too narrow. HSE06 gives these bands a gap of 0.30 eV.", "The bands have a gap of 0.15 eV, against a gap of 0.36 eV without spin–orbit coupling.", "The sums count the calculated bands' states within 1.2 eV of the band edges, with BoltzTraP2's limit on the Fermi function's argument (fd._FD_XMAX) set to 60. For the second set, our script finds the mean squared velocity at each energy in bins of 0.005 meV, on up to eight randomly shifted k-meshes.", "BoltzTraP2 interpolated the bands from 389 k-points that symmetry leaves distinct, and misses further points near the edges by about 1 meV. The crystal's lattice planes lie up to 27.9 Å apart, so each k-point near a band edge was put on a line of 16 across the zone, at right angles to those planes. As a check, the sums were repeated with lines of half as many, and with a Fourier series that is smoother from one line to the next, and on a coarser mesh of the interpolated bands, each time with other random shifts. That changes the given tables of Seebeck coefficients and conductivities by 5% or less, with a coefficient's size taken as at least 86 μV/K and at most 500. Any that it changes by over 5%, or doesn't give, is null, as is an axis's coefficient wherever its conductivity is. So is any mass or power factor that rests on one, or itself changes by over 10%, or whose best doping isn't settled.", "A Seebeck coefficient is also null where the Fermi level would lie over 0.5 eV beyond the gap, which wasn't calculated.", "The values without an axis are for grains of all orientations side by side. It can conduct under 5% as well along c as it does at best, so the coefficient there is of little use, and a few carriers of the other sign can set it.", "The highest power factor is sought among the dopings of 10¹⁷ to 10²¹ per cm³ that give the coefficient the carriers' own sign, and leave the Fermi level within 0.5 eV of the gap. At 900 K it is still rising at one of those limits. At 900 K its coefficient is under 100 μV/K in size, so the carriers' own conduction of heat would leave a poor thermoelectric.", "The remaining notes are on the crystal's structure and ground state.", "In r²SCAN+rVV10, a gap as narrow as this crystal's is often half the real one, or less."]}, "run_times": {"this_property": ["r²SCAN single point, 2 runs (12 atoms): 12 s (49 k-points) and 19 s (144 k-points) on 4 vCPUs (AMD EPYC).", "r²SCAN single point with band energies (12 atoms, 144 k-points, bands at 61 k-points): 18 s on 16 vCPUs (AMD EPYC).", "r²SCAN single point with band energies (12 atoms, 144 k-points, bands at 5 k-points): 24 s on 4 vCPUs (AMD EPYC).", "r²SCAN+SOC single point with band energies, 3 runs (12 atoms, 144 k-points): from 53 s (bands at 42 k-points) to 81 s (bands at 25 k-points) on 16 vCPUs (Intel Xeon), summing to 3.2 min.", "r²SCAN+SOC single point with band energies, 2 runs (12 atoms, 144 k-points): 5.2 min (bands at 169 k-points) and 6.2 min (bands at 168 k-points) on 16 vCPUs (Intel Xeon).", "BoltzTraP2, band interpolation and Boltzmann transport, 4 runs (12 atoms, 26 bands): from 24 s (201 irreducible k-points) to 1.9 min (389 irreducible k-points) on 4 vCPUs (AMD EPYC), summing to 5.6 min.", "Together these used 4.4 vCPU-hours."]}}